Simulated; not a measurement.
{"formula": "CaTi(SO4)3", "space_group": "R3c", "property": "phonon spectrum", "method": {"name": "harmonic phonons by finite displacements in r²SCAN", "program": "The DFT code for the forces and phonopy 4.13 for the interpolation, with our own scripts for the force constants and sums", "known_error": "In our tests of r²SCAN on insulators without moments, the highest optical frequency at Γ, without any longitudinal shift, was typically 1.3% from the measured one (91 crystals) and the entropy at 298 K 1.2% (62), with nine in ten within about 6 and 4%, but one soft polar mode was 30% too low."}, "notes": ["The force constants are from frozen waves at 4 distinct wavevectors, on a superlattice that is at least 17 Å across.", "The LO–TO splitting is from Born charges and ε∞ found by perturbation theory with r²SCAN.", "The sums over the modes are given whether or not the crystal survives to each temperature, and leave out anharmonicity and thermal expansion.", "An instability between the calculated wavevectors could be missed, as could a weak one to a uniform strain.", "The Debye temperature is that of a Debye spectrum with the same mean frequency, and can lie far from the usual one, which rests on the sound waves.", "The dispersion's lines are in the reciprocal axes of the conventional cell, and run from Γ up to the wave that doubles the primitive cell. A point with * is interpolated, which is least sure for the lowest branches, and can make a real mode imaginary. At ζ = 0 the longitudinal modes have their shift for that direction. Only the lowest and the highest modes are listed, and … stands for the rest.", "Wavevectors q are in the reciprocal axes of the conventional cell.", "The remaining notes are on the crystal's structure and ground state.", "The gap in r²SCAN is typically 20 to 30% too narrow, by our tests."], "structure": {"cell": {"a": 8.645, "c": 23.01}, "sites": [["Ca", "6a", 0, 0, -0.0001], ["Ti", "6a", 0, 0, 0.2135], ["S", "18b", 0.0842, 0.3671, 0.282], ["O", "18b", 0.0292, 0.207, 0.5674], ["O", "18b", 0.0299, 0.2696, 0.9712], ["O", "18b", 0.1026, 0.21, 0.2629], ["O", "18b", 0.2201, 0.4518, 0.3302]], "relaxed_in": "r²SCAN", "starting_structure": "a calculated one from the Materials Project"}, "values": {"has_imaginary_modes": false, "highest_frequency_cm-1": 1354, "optical_frequencies_at_gamma_cm-1": [67, 67, 82, 91, 91, 100, 112, 117, 117, 119, 123, 123, 135, 135, 143, 144, 144, 148, 148, 150, 167, 167, 177, 184, 190, 190, 201, 201, 207, 220, 252, 260, 260, 260, 262, 262, 280, 280, 290, 299, 299, 325, 330, 330, 379, 406, 406, 434, 434, 439, 441, 451, 451, 460, 460, 466, 470, 570, 570, 577, 580, 580, 586, 590, 590, 611, 615, 615, 616, 650, 651, 651, 668, 668, 668, 891, 891, 902, 908, 908, 977, 977, 983, 1000, 1000, 1049, 1152, 1169, 1169, 1171, 1183, 1183, 1235, 1266, 1266, 1281, 1290, 1290, 1354], "frequencies_at_zone_boundary_cm-1": {"q = (0, 1/2, 1)": [39, 54, 57, 61, 76, 79, 83, 90, 92, 93, 98, 105, 111, 116, 118, 131, 132, 138, 142, 142, 152, 158, 161, 168, 169, 183, 187, 188, 198, 203, 208, 214, 218, 246, 253, 260, 265, 268, 269, 279, 287, 290, 292, 332, 335, 340, 359, 365, 414, 419, 420, 424, 430, 437, 453, 459, 463, 464, 467, 468, 570, 574, 575, 581, 584, 585, 590, 605, 607, 615, 616, 616, 649, 650, 651, 669, 669, 673, 894, 903, 904, 904, 975, 977, 991, 992, 995, 1007, 1072, 1100, 1172, 1180, 1182, 1196, 1203, 1220, 1269, 1279, 1281, 1288, 1327, 1343], "q = (1/2, 0, 1/2)": [51, 51, 70, 70, 77, 77, 89, 89, 100, 100, 108, 108, 119, 119, 126, 126, 140, 140, 145, 145, 152, 152, 157, 157, 179, 179, 190, 190, 200, 200, 237, 237, 245, 245, 251, 251, 264, 264, 268, 268, 282, 282, 305, 305, 309, 309, 407, 407, 416, 416, 430, 430, 435, 435, 454, 454, 458, 458, 467, 467, 571, 571, 577, 577, 585, 585, 604, 604, 608, 608, 614, 614, 656, 656, 661, 661, 666, 666, 893, 893, 903, 903, 977, 977, 985, 985, 1008, 1008, 1092, 1092, 1172, 1172, 1191, 1191, 1214, 1214, 1271, 1271, 1282, 1282, 1338, 1338], "q = (0, 0, 3/2)": [73, 73, 78, 78, 78, 78, 93, 93, 93, 93, 107, 107, 118, 118, 118, 118, 147, 147, 150, 150, 150, 150, 155, 155, 182, 182, 182, 182, 194, 194, 243, 243, 243, 243, 243, 243, 268, 268, 268, 268, 285, 285, 307, 307, 307, 307, 418, 418, 419, 419, 419, 419, 448, 448, 454, 454, 454, 454, 470, 470, 575, 575, 575, 575, 583, 583, 605, 605, 605, 605, 613, 613, 661, 661, 661, 661, 661, 661, 898, 898, 898, 898, 990, 990, 990, 990, 995, 995, 1096, 1096, 1175, 1175, 1175, 1175, 1214, 1214, 1279, 1279, 1279, 1279, 1342, 1342]}, "dispersion_cm-1": {"(ζ, 0, 0)": {"ζ = 0": [0, 0, 0, 67, 67, 82, 91, 91, 100, 112, 117, 117, 119, 123, 123, 135, 136, 143, 144, "…", 1272, 1281, 1290, 1315, 1354], "ζ = 3/4*": [39, 64, 66, 73, 76, 80, 89, 91, 98, 100, 107, 110, 111, 123, 123, "…", 1277, 1281, 1285, 1333, 1344], "ζ = 3/2": [39, 54, 57, 61, 76, 79, 83, 90, 92, 93, 98, 105, 111, 116, 118, "…", 1279, 1281, 1288, 1327, 1343]}, "(ζ, ζ, 0)": {"ζ = 0": [0, 0, 0, 67, 67, 82, 91, 91, 100, 112, 117, 117, 119, 123, 123, 135, 136, 143, 144, "…", 1272, 1281, 1290, 1315, 1354], "ζ = 1/3*": [42, 52, 60, 70, 73, 76, 87, 91, 92, 96, 105, 107, 114, 115, 128, "…", 1275, 1281, 1285, 1337, 1337], "ζ = 1/2": [39, 54, 57, 61, 76, 79, 83, 90, 92, 93, 98, 105, 111, 116, 118, "…", 1279, 1281, 1288, 1327, 1343]}, "(0, 0, ζ)": {"ζ = 0": [0, 0, 0, 67, 67, 82, 91, 91, 101, 112, 117, 117, 119, 123, 123, 135, 135, 143, 144, 144, 148, 148, 151, 167, 167, "…", 1235, 1266, 1266, 1290, 1290, 1326, 1354], "ζ = 3/4*": [48, 48, 50, 75, 75, 83, 90, 90, 106, 108, 108, 109, 115, 118, 118, 132, 132, 139, 139, 148, 152, 157, 157, "…", 1229, 1270, 1270, 1287, 1287, 1331, 1351], "ζ = 3/2": [73, 73, 78, 78, 78, 78, 93, 93, 93, 93, 107, 107, 118, 118, 118, 118, 147, 147, 150, 150, 150, 150, 155, 155, 182, 182, 182, 182, 194, 194, 243, 243, 243, 243, 243, 243, 268, 268, 268, 268, 285, 285, 307, 307, 307, 307, "…", 1096, 1096, 1175, 1175, 1175, 1175, 1214, 1214, 1279, 1279, 1279, 1279, 1342, 1342]}}, "density_of_states": {"bin_width_cm-1": 100, "percent_of_modes": [9, 19, 14, 4, 12, 7, 11, 0, 2, 6, 3, 5, 6, 2]}, "mean_frequency_cm-1": 509, "mean_frequency_by_element_cm-1": {"Ca": 228, "Ti": 316, "S": 684, "O": 505}, "debye_temperature_of_the_mean_frequency_K": 977, "widest_gap_cm-1": 218, "branch_groups": [{"branches": 46, "range_cm-1": [0, 344], "kinetic_energy_percent": {"O": 66, "Ca": 12, "S": 12}}, {"branches": 14, "range_cm-1": [359, 473], "kinetic_energy_percent": {"O": 91}}, {"branches": 12, "range_cm-1": [570, 618], "kinetic_energy_percent": {"O": 68, "S": 29}}, {"branches": 6, "range_cm-1": [649, 673], "kinetic_energy_percent": {"O": 70, "S": 25}}, {"branches": 4, "range_cm-1": [891, 908], "kinetic_energy_percent": {"O": 58, "S": 40}}, {"branches": 6, "range_cm-1": [971, 1029], "kinetic_energy_percent": {"O": 84, "S": 16}}, {"branches": 2, "range_cm-1": [1049, 1152], "kinetic_energy_percent": {"O": 78, "S": 22}}, {"branches": 6, "range_cm-1": [1169, 1235], "kinetic_energy_percent": {"O": 69, "S": 30}}, {"branches": 4, "range_cm-1": [1266, 1290], "kinetic_energy_percent": {"O": 57, "S": 43}}, {"branches": 2, "range_cm-1": [1315, 1354], "kinetic_energy_percent": {"O": 58, "S": 42}}], "zero_point_energy_meV_per_atom": 94.7, "vibrational_free_energy_meV_per_atom": {"50 K": 94, "100 K": 93, "200 K": 84, "298 K": 69, "600 K": -7, "1000 K": -160}, "vibrational_entropy_J_per_K_mol_atoms": {"50 K": 1.5, "100 K": 5.0, "200 K": 11.8, "298 K": 17.5, "600 K": 30.6, "1000 K": 42.0}, "isochoric_heat_capacity_J_per_K_mol_atoms": {"50 K": 3.1, "100 K": 7.2, "200 K": 12.5, "298 K": 16.0, "600 K": 21.2, "1000 K": 23.4}, "isochoric_specific_heat_at_298_K_J_per_g_K": 0.722, "mean_on_site_force_constant_N_per_m": {"Ca": 148, "Ti": 361, "S": 1229, "O": 373}, "rms_displacement_along_one_axis_at_298_K_Å": {"Ca": 0.101, "Ti": 0.076, "S": 0.088, "O": 0.129}, "rms_displacement_along_one_axis_at_0_K_Å": {"Ca": 0.05, "Ti": 0.04, "S": 0.043, "O": 0.066}, "rms_displacement_by_axis_at_298_K_Å": {"Ca": {"c": 0.104, "perpendicular to c": 0.1}, "Ti": {"c": 0.074, "perpendicular to c": 0.077}, "S": {"c": 0.087, "perpendicular to c": 0.089}, "O": {"c": 0.129, "perpendicular to c": 0.128}}}, "ground_state": {"method": "r²SCAN", "program": "dft", "energy_above_hull_meV_per_atom": 0, "magnetic_order": "none"}, "notes_on_the_results": {"notes": ["The optical frequencies at Γ are without the shift of the longitudinal modes, which takes none above the highest.", "The zone's boundary is listed only where a wave doubles the cell. The softest mode there has 61% of its kinetic energy on O, 18% on S and 12% on Ti. O moves furthest."]}, "run_times": {"this_property": ["r²SCAN single point (34 atoms, 4×4×4 k-mesh): 33 s on 4 vCPUs (AMD EPYC).", "r²SCAN single point, 154 runs: from 20 s (34 atoms, 4×4×4 k-mesh) to 78 s (68 atoms, 32 k-points) on 16 vCPUs, summing to 1.7 h.", "r²SCAN DFPT permittivity and Born charges with their ground state (34 atoms, 50 k-points, further k-points of its own for the field's response): 23 s on 16 vCPUs (AMD EPYC).", "phonopy, phonon spectrum and thermal properties from given force constants (34 atoms): 9 s on 4 vCPUs (AMD EPYC).", "phonopy, phonon density of states from given force constants (34 atoms): 4 s on 4 vCPUs (AMD EPYC).", "phonopy, phonon dispersion from given force constants (34 atoms): 2 s on 4 vCPUs (AMD EPYC).", "Together these used 27 vCPU-hours."]}}